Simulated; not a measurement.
{"formula": "CrRhBr6", "space_group": "C2", "property": "band gap", "method": {"name": "HSE06, without phonons or spin–orbit coupling", "program": "dft", "known_error": "In our tests on 44 magnetic insulators of 3d metals, HSE06 missed the measured gap, mostly an edge of absorption, by 0.7 eV on average, and was usually too wide."}, "notes": ["The least direct gap is taken within one spin.", "HSE06's band edges were sought on its k-mesh, at points where the ground state's bands lie at or near their edges, and where its own levels pointed to a narrower gap. So a place that symmetry doesn't fix is usually taken from those bands, and is only rough.", "Excitations within a partly filled d shell can absorb light far below this gap.", "Coordinates of k are in the reciprocal axes of the conventional cell.", "The remaining notes are on the crystal's structure and ground state.", "r²SCAN+U+rVV10 can choose the wrong magnetic order, or give one to a crystal that really has none."], "caution": "The crystal's structure or ground state is in some doubt; see the notes after the results.", "structure": {"cell": {"a": 6.304, "b": 10.911, "c": 6.426, "beta": 108.17}, "sites": [["Cr", "2a", 0, 0, 0], ["Rh", "2a", 0, 0.6668, 0], ["Br", "4c", 0.2237, 0.8322, 0.2357], ["Br", "4c", 0.253, 0.0089, 0.7668], ["Br", "4c", 0.2494, 0.659, 0.767]], "relaxed_in": "r²SCAN+U+rVV10 (U = 1 eV on Cr)", "starting_structure": "a calculated one from the Open Quantum Materials Database"}, "values": {"band_gap_eV": 2.68, "gap_type": "indirect", "valence_top_at": "zone-boundary point k = (0, 1, 0)", "conduction_bottom_at": "near k = (0.18, 1, 0.34)", "least_direct_gap_eV": 2.78, "least_direct_gap_at": "zone-boundary point k = (0, 1, 0)", "sizes_of_the_largest_moments_within_atomic_spheres_μB": {"Cr": 2.91}}, "ground_state": {"method": "r²SCAN+U+rVV10", "program": "dft", "energy_above_hull_meV_per_atom": 4, "band_gap_eV": 1.58, "magnetic_order": "ferromagnetic", "kind_of_order_is_decided_in_this_method": false}, "notes_on_the_results": {"notes": ["Both edges belong to the majority spin.", "The remaining notes are on the crystal's structure and ground state.", "The magnetic order is undecided, since the lowest states are too close to rank with confidence.", "The gap depends on the order: in r²SCAN+U+rVV10 and on the same k-points, another state, with opposed spins and no net moment, has a gap that is 0.13 eV wider."]}, "run_times": {"this_property": ["HSE06 single point with band energies (8 atoms, 36 k-points, bands at 7 k-points, spin-polarised): 28 s on 16 vCPUs (Intel Xeon)."]}}